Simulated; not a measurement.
{"formula": "HfVCo", "space_group": "Amm2", "property": "orbital make-up of the electronic states", "method": {"name": "r²SCAN, with Löwdin's projections of the states", "program": "our DFT code", "known_error": "In our tests on 61 crystals, our DFT code and VASP agreed within 0.05 eV on a centre and 1 point on a share nine times in ten, but another choice of orbitals often changes a share by 10 to 60% of itself, and typically moves a centre by 0.1 eV, or by 0.3 for an early metal's d and 0.7 for a metal's p."}, "notes": ["Our DFT code projects the states on free atoms' orbitals, made orthogonal by Löwdin's method, and our own script averages over energy, so counts and shares are approximate.", "A shell's centre is the mean energy of the middle 80% of its filled states, over all its element's atoms, and its marks are the means around their 10% and 90% points. Its count includes its share of the bonds, so a formally empty shell has one too.", "Energies are from the Fermi level, and states are counted down to −12 eV, or −17 for Hf 5d and V 3d. A shell may have gaps between its marks, so its centre is a mean and needn't be a level. Weight in a distant band can pull a mark far out, and the centre too.", "Densities of states are of both spins, and are converged to about 5%, except beside narrow peaks and in dips. Those at the Fermi level are averaged over about 0.1 eV, so beside a steep edge they take in its tail.", "The rest of the states lies in shells that aren't named, such as most elements' outer s, or in no orbital, as between the atoms. Most metals' empty p shells aren't projected on, so their neighbours' counts and shares take in part of that weight.", "These states are calculated without spin–orbit coupling, which would split Hf 5d.", "The remaining notes are on the crystal's structure and ground state.", "r²SCAN puts the magnetic metals Cr, Fe and Co too low in energy beside many of their compounds, so one that has been made can seem unstable, most of all where that element is among its competing phases."], "caution": "The crystal's structure or ground state is in some doubt; see the notes after the results.", "values": {"filled_shells": {"Hf 5d": {"electrons_per_atom": 3.2, "centre_eV": -2.08, "lower_mark_eV": -4.1, "upper_mark_eV": -0.5}, "V 3d": {"electrons_per_atom": 4.0, "centre_eV": -1.59, "lower_mark_eV": -3.5, "upper_mark_eV": -0.4}, "Co 3d": {"electrons_per_atom": 7.8, "centre_eV": -2.12, "lower_mark_eV": -3.5, "upper_mark_eV": -0.8}}, "states_at_the_fermi_level_per_eV_per_atom": 0.71, "mean_states_per_eV_per_atom_in_ranges_from_the_fermi_level": {"−1.5 to 0 eV": 1.28, "−0.3 to 0 eV": 0.9, "0 to 0.3 eV": 0.82, "0 to 1.5 eV": 1.02}, "shares_at_the_fermi_level_percent": {"V 3d": 38, "Co 3d": 28, "Hf 5d": 23, "the rest": 11}, "states_at_the_fermi_level_per_eV_per_atom_of_its_element": {"Hf 5d": 0.49, "V 3d": 0.81, "Co 3d": 0.6}}, "structure": {"cell": {"a": 7.979, "b": 5.04, "c": 8.735}, "sites": [["Hf", "4c", 0.196, 0, 0], ["Hf", "4c", 0.3209, 0, 0.3301], ["V", "4c", 0.2632, 0, 0.6629], ["V", "4d", 0, 0.2461, 0.2575], ["Co", "2a", 0, 0, 0.5008], ["Co", "2b", 0.5, 0, 0.8365], ["Co", "4e", 0.5, 0.244, 0.0797]], "relaxed_in": "r²SCAN", "starting_structure": "a calculated one from the Open Quantum Materials Database"}, "ground_state": {"method": "r²SCAN", "program": "our DFT code", "energy_above_hull_meV_per_atom": 70, "magnetic_order": "antiferromagnetic", "kind_of_order_is_decided_in_this_method": false}, "notes_on_the_results": {"notes": ["Within 1.5 eV of the Fermi level the density of states, per eV and atom and averaged over about 0.1 eV, is highest (1.61) at the lower end of that range. Within 1.5 eV of the Fermi level it is lowest (0.70) at +0.05 eV.", "The remaining notes are on the crystal's structure and ground state.", "Another structure of this formula, one from Alexandria in space group Imma, lies 10 meV per atom below the crystal.", "The magnetic order is undecided, since the lowest states are too close to rank with confidence. DFT often gives a metal weak moments that the real one lacks, so this one's may not be real."]}, "run_times": {"this_property": ["Our DFT code, r²SCAN single point with density of states (24 atoms, 140 k-points, 936-point k-mesh for the density of states, spin-polarised): 24 min on 16 vCPUs (Intel Xeon)."]}}